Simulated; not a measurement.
{"material": "amorphous Hf₂P₂O₉ on GaSb", "family": "amorphous insulators on silicon, germanium and other cubic channels", "design": {"channel": "GaSb", "host": "Hf", "guest": "P", "share": 0.5, "nitrogen": 0}, "what": "one periodic stack of amorphous Hf₂P₂O₉ and GaSb(001), with two interfaces", "formula": "Ga48Hf24O120P24Sb40", "method": "A stack is periodic, with two abrupt interfaces on GaSb(001), and has no native oxide, interlayer, hydrogen or fixed charge. Both of the channel's faces end in Ga. The insulator has just enough extra anions to take the electrons of the faces' cut bonds. The insulator was melted and quenched between the faces by the learned potential PET-MAD, with every mass set to 25 u, under restraints that keep the channel whole, its back bonds free of anions, the anions apart and the film unpolarised. Then r²SCAN relaxed it for up to about eight steps at one k-point, with the channel's inner planes held, and lined up the two sides by the potentials at their atoms. The insulator's edges are medians over 6 cells of the glass alone, which PET-MAD quenched and r²SCAN relaxed. They are from PBE0 with 1/ε∞ of exact exchange, in one snapshot of PET-MAD's zero-point and 300 K vibrations. The channel's edges are HSE06's at r²SCAN's lattice, with the valence edge raised as spin–orbit coupling raises r²SCAN's. The code is our DFT code, but for the channel's lattice and spin–orbit shift and the glass's ε∞, which are VASP's.", "check_against_measurements": {"summary": "This method failed its check, against internal photoemission from one group on 12 channels and photoemission from seven groups on silicon. Between channels, a change in the insulator's conduction edge over the channel's valence edge was 0.68 eV off (root mean square), where 0.5 was allowed and predicting no change gives 0.70. A change of insulator was 0.69 eV off for electrons, against 0.64, and 0.87 for holes, against 0.92. Without silica, both were about twice as far off as predicting no change. Against internal photoemission, the conduction edges of insulators other than silica lay 0.5 eV too low on silicon, on average, and 0.5 eV too high on germanium. Barriers for holes were 0.7 eV too high on average, and Al₂O₃'s and HfO₂'s on silicon 0.9 to 2.3 eV too high. Nine of the alloy channels weren't compared, SiGe among them. The channel's gap, which the barrier for electrons subtracts, is unchecked, as are the density, the permittivity and the bonds.", "properties": {}}, "caveats": ["The potential feels no long-range field, and it sets where the ions near the interface end up, and so the interface's dipole. Melting eight pairs again in r²SCAN moved their mean barriers by up to 0.7 eV, and the standard errors leave that out.", "A stack has a gap if r²SCAN gives it over 0.3 eV at its one k-point. The others are averaged in, and the mean is unsound if they are the majority.", "By our own rule, a cell is partly crystallised if its cations' strongest Bragg peak is over half a perfect crystal's. Glassy ones have 0.15 to 0.4 of it, and some lie between.", "The hybrid's gaps of these glasses can miss those of real films by about 2 eV either way. Silica's is 9.9 eV against a measured 8.9 (Afanas'ev and Stesmans, 2000)."], "this_stack": {"electron_barrier_ev": 3.192, "hole_barrier_ev": 4.613, "r2scan_gap_at_one_k_point_ev": 0.922}, "mean_of_all_stacks": {"electron_barrier_ev": 3.108, "hole_barrier_ev": 4.695, "percent_with_a_gap": 80.0}, "partly_crystallised": false, "strongest_bragg_peak_of_the_cations": 0.246, "mean_atom_of_the_channel_faces": {"bonds_to_insulator_anions": 2.062, "bonds_to_insulator_cations": 0.062, "bonds_along_the_face": 0.0, "share_with_under_four_bonds": 0.0}, "largest_force_left_ev_angstrom": 0.619, "quench_ps": 13.8, "structure_from_learned_potential": {"lattice_angstrom": [[12.272, 0.0, 0.0], [0.0, 12.272, 0.0], [0.0, 0.0, 33.887]], "sites_fractional": [["Ga", 0.9496, 0.967, 0.4611], ["Ga", 0.2389, 0.2216, 0.4564], ["Ga", 0.98, 0.4625, 0.452], ["Ga", 0.268, 0.7672, 0.4519], ["Ga", 0.4661, 0.9692, 0.4602], ["Ga", 0.7751, 0.3073, 0.4627], ["Ga", 0.5033, 0.4878, 0.4513], ["Ga", 0.7834, 0.752, 0.4569], ["Sb", 0.1306, 0.3635, 0.4097], ["Sb", 0.3687, 0.1086, 0.4088], ["Sb", 0.1128, 0.8748, 0.4122], ["Sb", 0.3764, 0.6216, 0.4095], ["Sb", 0.6285, 0.3664, 0.4056], ["Sb", 0.8637, 0.1263, 0.4152], ["Sb", 0.6222, 0.8629, 0.4158], ["Sb", 0.8772, 0.6132, 0.4073], ["Ga", 0.9961, 0.2397, 0.3659], ["Ga", 0.2406, 0.9923, 0.3632], ["Ga", 0.9991, 0.7455, 0.3637], ["Ga", 0.2477, 0.4965, 0.3639], ["Ga", 0.4955, 0.2432, 0.363], ["Ga", 0.7463, 0.9991, 0.3673], ["Ga", 0.5017, 0.7505, 0.3642], ["Ga", 0.7462, 0.4982, 0.3618], ["Sb", 0.125, 0.125, 0.3169], ["Sb", 0.375, 0.375, 0.3169], ["Sb", 0.125, 0.625, 0.3169], ["Sb", 0.375, 0.875, 0.3169], ["Sb", 0.625, 0.125, 0.3169], ["Sb", 0.875, 0.375, 0.3169], ["Sb", 0.625, 0.625, 0.3169], ["Sb", 0.875, 0.875, 0.3169], ["Ga", 0.0, 0.0, 0.2716], ["Ga", 0.25, 0.25, 0.2716], ["Ga", 0.0, 0.5, 0.2716], ["Ga", 0.25, 0.75, 0.2716], ["Ga", 0.5, 0.0, 0.2716], ["Ga", 0.75, 0.25, 0.2716], ["Ga", 0.5, 0.5, 0.2716], ["Ga", 0.75, 0.75, 0.2716], ["Sb", 0.125, 0.375, 0.2263], ["Sb", 0.375, 0.125, 0.2263], ["Sb", 0.125, 0.875, 0.2263], ["Sb", 0.375, 0.625, 0.2263], ["Sb", 0.625, 0.375, 0.2263], ["Sb", 0.875, 0.125, 0.2263], ["Sb", 0.625, 0.875, 0.2263], ["Sb", 0.875, 0.625, 0.2263], ["Ga", 0.0, 0.25, 0.1811], ["Ga", 0.25, 0.0, 0.1811], ["Ga", 0.0, 0.75, 0.1811], ["Ga", 0.25, 0.5, 0.1811], ["Ga", 0.5, 0.25, 0.1811], ["Ga", 0.75, 0.0, 0.1811], ["Ga", 0.5, 0.75, 0.1811], ["Ga", 0.75, 0.5, 0.1811], ["Sb", 0.125, 0.125, 0.1358], ["Sb", 0.375, 0.375, 0.1358], ["Sb", 0.125, 0.625, 0.1358], ["Sb", 0.375, 0.875, 0.1358], ["Sb", 0.625, 0.125, 0.1358], ["Sb", 0.875, 0.375, 0.1358], ["Sb", 0.625, 0.625, 0.1358], ["Sb", 0.875, 0.875, 0.1358], ["Ga", 0.0023, 0.9975, 0.0916], ["Ga", 0.2525, 0.2485, 0.0929], ["Ga", 0.9975, 0.5034, 0.0895], ["Ga", 0.2471, 0.758, 0.0908], ["Ga", 0.504, 0.9977, 0.0874], ["Ga", 0.7502, 0.2498, 0.0903], ["Ga", 0.5011, 0.5027, 0.0921], ["Ga", 0.7517, 0.7519, 0.0888], ["Sb", 0.1274, 0.3708, 0.0493], ["Sb", 0.3787, 0.1351, 0.0463], ["Sb", 0.1342, 0.8934, 0.0439], ["Sb", 0.3985, 0.654, 0.0517], ["Sb", 0.6355, 0.3889, 0.0491], ["Sb", 0.8851, 0.122, 0.0453], ["Sb", 0.6448, 0.8799, 0.0377], ["Sb", 0.8852, 0.6407, 0.0428], ["Ga", 0.0301, 0.2267, 0.0029], ["Ga", 0.2311, 0.049, 0.9987], ["Ga", 0.0056, 0.7824, 0.9971], ["Ga", 0.2682, 0.5126, 0.0233], ["Ga", 0.5209, 0.2566, 0.0068], ["Ga", 0.8101, 0.979, 0.9921], ["Ga", 0.5475, 0.7231, 0.9967], ["Ga", 0.7407, 0.5277, 0.0022], ["P", 0.9406, 0.3673, 0.6947], ["O", 0.5462, 0.0394, 0.9485], ["Hf", 0.4629, 0.4168, 0.8602], ["O", 0.9869, 0.4452, 0.8177], ["P", 0.3081, 0.6184, 0.8166], ["O", 0.7713, 0.5418, 0.7115], ["O", 0.2309, 0.2119, 0.7965], ["O", 0.2123, 0.5754, 0.9327], ["Hf", 0.0441, 0.4798, 0.6065], ["O", 0.7641, 0.6516, 0.5823], ["O", 0.3579, 0.9851, 0.752], ["O", 0.3251, 0.5422, 0.8529], ["O", 0.9572, 0.2647, 0.9566], ["O", 0.3559, 0.309, 0.7486], ["O", 0.572, 0.5382, 0.7493], ["O", 0.6683, 0.6464, 0.8239], ["O", 0.4802, 0.1631, 0.6933], ["O", 0.2181, 0.1838, 0.7227], ["O", 0.6245, 0.6045, 0.9876], ["O", 0.0766, 0.0184, 0.7475], ["O", 0.9145, 0.9298, 0.7839], ["O", 0.2061, 0.6993, 0.5105], ["P", 0.8524, 0.9385, 0.6915], ["O", 0.895, 0.4942, 0.5745], ["P", 0.9682, 0.9239, 0.9157], ["O", 0.3837, 0.5399, 0.6986], ["O", 0.8459, 0.6893, 0.7606], ["Hf", 0.2653, 0.8482, 0.5404], ["O", 0.032, 0.5133, 0.9596], ["O", 0.1877, 0.4518, 0.6287], ["O", 0.9708, 0.4515, 0.6615], ["O", 0.0396, 0.3166, 0.5917], ["O", 0.4564, 0.2907, 0.9583], ["O", 0.9382, 0.027, 0.6893], ["O", 0.2122, 0.0252, 0.6758], ["O", 0.683, 0.6778, 0.9077], ["O", 0.0917, 0.5448, 0.8698], ["O", 0.8318, 0.6918, 0.6555], ["O", 0.6868, 0.2146, 0.4965], ["P", 0.506, 0.2764, 0.6773], ["O", 0.0728, 0.1433, 0.6302], ["Hf", 0.1997, 0.8588, 0.8548], ["O", 0.4346, 0.947, 0.6649], ["O", 0.4331, 0.701, 0.6574], ["O", 0.866, 0.8566, 0.478], ["Hf", 0.4109, 0.9581, 0.9221], ["O", 0.1377, 0.134, 0.4834], ["O", 0.8191, 0.3397, 0.6891], ["O", 0.52, 0.2218, 0.4515], ["O", 0.4079, 0.4118, 0.4841], ["O", 0.6349, 0.877, 0.9026], ["P", 0.6258, 0.1987, 0.8699], ["O", 0.8994, 0.8301, 0.7102], ["O", 0.6228, 0.8222, 0.6154], ["Hf", 0.3161, 0.1689, 0.8492], ["Hf", 0.7106, 0.5838, 0.7672], ["O", 0.4032, 0.5226, 0.6242], ["O", 0.0318, 0.0691, 0.8167], ["O", 0.9156, 0.3442, 0.4738], ["O", 0.9764, 0.0474, 0.9173], ["O", 0.1302, 0.1416, 0.9732], ["O", 0.3161, 0.8583, 0.8921], ["O", 0.3978, 0.4568, 0.9184], ["P", 0.1082, 0.2136, 0.5959], ["O", 0.379, 0.8428, 0.5786], ["Hf", 0.9015, 0.6514, 0.7051], ["O", 0.6447, 0.1748, 0.9894], ["O", 0.0998, 0.8844, 0.8054], ["O", 0.2566, 0.5538, 0.7821], ["O", 0.9006, 0.6104, 0.8555], ["O", 0.8085, 0.4588, 0.9624], ["O", 0.1644, 0.6102, 0.0031], ["O", 0.0547, 0.6144, 0.7186], ["Hf", 0.7836, 0.8423, 0.7634], ["O", 0.0139, 0.9984, 0.512], ["O", 0.7506, 0.046, 0.9462], ["O", 0.0723, 0.8756, 0.8981], ["O", 0.0386, 0.6522, 0.6112], ["O", 0.0102, 0.2643, 0.6946], ["P", 0.1096, 0.6159, 0.5204], ["Hf", 0.8489, 0.3499, 0.8286], ["O", 0.0476, 0.6242, 0.8027], ["O", 0.3775, 0.3818, 0.5561], ["P", 0.0319, 0.7458, 0.5817], ["O", 0.9344, 0.8182, 0.5888], ["O", 0.255, 0.3458, 0.9457], ["O", 0.5178, 0.7425, 0.8697], ["O", 0.3151, 0.9732, 0.9657], ["O", 0.31, 0.328, 0.8649], ["O", 0.0662, 0.5671, 0.4829], ["O", 0.8055, 0.9201, 0.6508], ["Hf", 0.7377, 0.9533, 0.8646], ["O", 0.7433, 0.4669, 0.4754], ["O", 0.5145, 0.768, 0.9434], ["O", 0.5167, 0.2541, 0.8633], ["O", 0.3495, 0.8626, 0.4863], ["P", 0.2409, 0.2671, 0.7564], ["O", 0.4292, 0.1051, 0.807], ["P", 0.6909, 0.5493, 0.5021], ["Hf", 0.4701, 0.8337, 0.6272], ["Hf", 0.687, 0.4351, 0.673], ["O", 0.3762, 0.4463, 0.9931], ["O", 0.568, 0.5491, 0.6655], ["Hf", 0.9307, 0.4093, 0.9322], ["O", 0.4005, 0.3122, 0.6562], ["O", 0.0831, 0.1479, 0.556], ["O", 0.7011, 0.496, 0.5457], ["O", 0.3026, 0.2516, 0.5058], ["O", 0.0828, 0.3495, 0.9028], ["O", 0.5686, 0.5607, 0.4944], ["Hf", 0.3191, 0.3829, 0.6117], ["P", 0.6437, 0.1126, 0.9504], ["O", 0.8931, 0.2131, 0.7961], ["O", 0.6421, 0.7515, 0.7589], ["O", 0.1397, 0.8084, 0.5787], ["O", 0.2396, 0.7157, 0.8308], ["P", 0.4466, 0.5765, 0.6617], ["O", 0.7346, 0.4721, 0.6181], ["P", 0.3964, 0.3275, 0.5164], ["O", 0.8683, 0.8853, 0.8926], ["O", 0.1366, 0.5349, 0.5525], ["Hf", 0.4375, 0.4549, 0.7482], ["O", 0.9616, 0.2144, 0.8631], ["O", 0.7039, 0.87, 0.8177], ["O", 0.2871, 0.9762, 0.823], ["P", 0.1198, 0.6028, 0.9606], ["O", 0.5033, 0.2563, 0.5239], ["O", 0.7182, 0.257, 0.8498], ["P", 0.0042, 0.5611, 0.8384], ["Hf", 0.0826, 0.1095, 0.6914], ["O", 0.7609, 0.9617, 0.7221], ["P", 0.1122, 0.0699, 0.5205], ["Hf", 0.0876, 0.5113, 0.76], ["Hf", 0.5521, 0.7594, 0.8092], ["O", 0.7592, 0.4668, 0.8078], ["O", 0.5385, 0.3589, 0.7111], ["O", 0.4187, 0.662, 0.8016], ["O", 0.3922, 0.0841, 0.8908], ["O", 0.4716, 0.9024, 0.8047], ["O", 0.7456, 0.6609, 0.5011], ["O", 0.6057, 0.47, 0.8777], ["O", 0.8419, 0.4203, 0.882], ["P", 0.5664, 0.1847, 0.4899], ["O", 0.6255, 0.0767, 0.8618], ["O", 0.9566, 0.427, 0.7348], ["P", 0.5889, 0.7598, 0.906], ["O", 0.0643, 0.7129, 0.9533], ["O", 0.2294, 0.2408, 0.5981], ["O", 0.649, 0.2039, 0.917], ["Hf", 0.0736, 0.1848, 0.9139], ["O", 0.842, 0.0614, 0.8426], ["Hf", 0.3547, 0.05, 0.6979], ["P", 0.3721, 0.3827, 0.954], ["Hf", 0.7321, 0.5581, 0.8674], ["O", 0.0165, 0.6939, 0.5383], ["P", 0.3887, 0.9926, 0.796], ["P", 0.9309, 0.1374, 0.8291], ["P", 0.7788, 0.5295, 0.5813], ["Hf", 0.2157, 0.443, 0.8938], ["O", 0.1821, 0.129, 0.8792], ["O", 0.937, 0.8926, 0.9617], ["O", 0.2093, 0.0007, 0.5352], ["O", 0.6069, 0.2915, 0.6514], ["O", 0.4634, 0.4291, 0.8046], ["O", 0.5389, 0.0635, 0.4987], ["Hf", 0.782, 0.7874, 0.6151], ["O", 0.1626, 0.3646, 0.7539], ["P", 0.0324, 0.9689, 0.7845]]}, "structure_after_r2scan": {"lattice_angstrom": [[12.272, 0.0, 0.0], [0.0, 12.272, 0.0], [0.0, 0.0, 33.887]], "sites_fractional": [["Ga", 0.9447, 0.9641, 0.457], ["Ga", 0.2323, 0.2235, 0.4523], ["Ga", 0.978, 0.4622, 0.4473], ["Ga", 0.2653, 0.7664, 0.4487], ["Ga", 0.462, 0.9708, 0.4582], ["Ga", 0.7679, 0.3097, 0.4601], ["Ga", 0.4989, 0.49, 0.4471], ["Ga", 0.7748, 0.7491, 0.4557], ["Sb", 0.128, 0.3634, 0.4065], ["Sb", 0.3649, 0.108, 0.4078], ["Sb", 0.1097, 0.8734, 0.4112], ["Sb", 0.374, 0.6233, 0.407], ["Sb", 0.6263, 0.3683, 0.4036], ["Sb", 0.8602, 0.1256, 0.4145], ["Sb", 0.6184, 0.8637, 0.4157], ["Sb", 0.8726, 0.6138, 0.4065], ["Ga", 0.9926, 0.2364, 0.3648], ["Ga", 0.2384, 0.9903, 0.3625], ["Ga", 0.9972, 0.7434, 0.363], ["Ga", 0.2463, 0.496, 0.3623], ["Ga", 0.4935, 0.2412, 0.3626], ["Ga", 0.7456, 0.999, 0.3666], ["Ga", 0.502, 0.7517, 0.3632], ["Ga", 0.7455, 0.4982, 0.3605], ["Sb", 0.125, 0.125, 0.3169], ["Sb", 0.375, 0.375, 0.3169], ["Sb", 0.125, 0.625, 0.3169], ["Sb", 0.375, 0.875, 0.3169], ["Sb", 0.625, 0.125, 0.3169], ["Sb", 0.875, 0.375, 0.3169], ["Sb", 0.625, 0.625, 0.3169], ["Sb", 0.875, 0.875, 0.3169], ["Ga", 0.0, 0.0, 0.2716], ["Ga", 0.25, 0.25, 0.2716], ["Ga", 0.0, 0.5, 0.2716], ["Ga", 0.25, 0.75, 0.2716], ["Ga", 0.5, 0.0, 0.2716], ["Ga", 0.75, 0.25, 0.2716], ["Ga", 0.5, 0.5, 0.2716], ["Ga", 0.75, 0.75, 0.2716], ["Sb", 0.125, 0.375, 0.2263], ["Sb", 0.375, 0.125, 0.2263], ["Sb", 0.125, 0.875, 0.2263], ["Sb", 0.375, 0.625, 0.2263], ["Sb", 0.625, 0.375, 0.2263], ["Sb", 0.875, 0.125, 0.2263], ["Sb", 0.625, 0.875, 0.2263], ["Sb", 0.875, 0.625, 0.2263], ["Ga", 0.0, 0.25, 0.1811], ["Ga", 0.25, 0.0, 0.1811], ["Ga", 0.0, 0.75, 0.1811], ["Ga", 0.25, 0.5, 0.1811], ["Ga", 0.5, 0.25, 0.1811], ["Ga", 0.75, 0.0, 0.1811], ["Ga", 0.5, 0.75, 0.1811], ["Ga", 0.75, 0.5, 0.1811], ["Sb", 0.125, 0.125, 0.1358], ["Sb", 0.375, 0.375, 0.1358], ["Sb", 0.125, 0.625, 0.1358], ["Sb", 0.375, 0.875, 0.1358], ["Sb", 0.625, 0.125, 0.1358], ["Sb", 0.875, 0.375, 0.1358], ["Sb", 0.625, 0.625, 0.1358], ["Sb", 0.875, 0.875, 0.1358], ["Ga", 0.0021, 0.9964, 0.0905], ["Ga", 0.2506, 0.2489, 0.0924], ["Ga", 0.9942, 0.5076, 0.0881], ["Ga", 0.248, 0.7585, 0.0889], ["Ga", 0.497, 0.0005, 0.0885], ["Ga", 0.7465, 0.2559, 0.0908], ["Ga", 0.5018, 0.5029, 0.0917], ["Ga", 0.7531, 0.7522, 0.0875], ["Sb", 0.1224, 0.3684, 0.0478], ["Sb", 0.3714, 0.1323, 0.044], ["Sb", 0.1303, 0.8917, 0.0401], ["Sb", 0.3961, 0.6476, 0.0479], ["Sb", 0.6325, 0.3902, 0.0456], ["Sb", 0.8847, 0.1327, 0.0462], ["Sb", 0.6247, 0.8773, 0.0388], ["Sb", 0.885, 0.6443, 0.0379], ["Ga", 0.0271, 0.2272, 0.9989], ["Ga", 0.2261, 0.0453, 0.9946], ["Ga", 0.0092, 0.7858, 0.9881], ["Ga", 0.2664, 0.5033, 0.0204], ["Ga", 0.5119, 0.2558, 0.0056], ["Ga", 0.7483, 0.0255, 0.0027], ["Ga", 0.5405, 0.72, 0.9914], ["Ga", 0.7378, 0.5301, 0.9985], ["P", 0.9222, 0.3803, 0.6908], ["O", 0.5366, 0.0418, 0.9394], ["Hf", 0.4649, 0.4182, 0.854], ["O", 0.9877, 0.4502, 0.8115], ["P", 0.3146, 0.6165, 0.8082], ["O", 0.7681, 0.5618, 0.7023], ["O", 0.2259, 0.2152, 0.788], ["O", 0.2136, 0.563, 0.9277], ["Hf", 0.0277, 0.4904, 0.6015], ["O", 0.7224, 0.6534, 0.5836], ["O", 0.3471, 0.9893, 0.7438], ["O", 0.3325, 0.5452, 0.8454], ["O", 0.9559, 0.2646, 0.9519], ["O", 0.3414, 0.3291, 0.7421], ["O", 0.5927, 0.5095, 0.7347], ["O", 0.6656, 0.6467, 0.8164], ["O", 0.458, 0.171, 0.6854], ["O", 0.2113, 0.1963, 0.7141], ["O", 0.6275, 0.6107, 0.9797], ["O", 0.0644, 0.0347, 0.7411], ["O", 0.9097, 0.9345, 0.7768], ["O", 0.2051, 0.7025, 0.506], ["P", 0.8442, 0.9447, 0.6842], ["O", 0.8739, 0.514, 0.5744], ["P", 0.9738, 0.9215, 0.9066], ["O", 0.3815, 0.5625, 0.6966], ["O", 0.8462, 0.6945, 0.7535], ["Hf", 0.255, 0.8591, 0.5342], ["O", 0.0278, 0.5167, 0.9535], ["O", 0.1691, 0.4573, 0.624], ["O", 0.9526, 0.4617, 0.6566], ["O", 0.0221, 0.3301, 0.5827], ["O", 0.4555, 0.2829, 0.9545], ["O", 0.9258, 0.0371, 0.6825], ["O", 0.192, 0.0347, 0.6685], ["O", 0.6813, 0.6818, 0.9002], ["O", 0.0981, 0.5484, 0.8619], ["O", 0.8396, 0.7046, 0.6463], ["O", 0.6808, 0.2153, 0.4944], ["P", 0.4893, 0.2802, 0.6673], ["O", 0.0591, 0.1634, 0.6246], ["Hf", 0.1982, 0.8571, 0.8445], ["O", 0.4163, 0.9606, 0.6564], ["O", 0.4209, 0.7164, 0.6502], ["O", 0.8609, 0.8546, 0.474], ["Hf", 0.4017, 0.959, 0.9147], ["O", 0.1223, 0.1434, 0.4779], ["O", 0.8004, 0.3533, 0.6884], ["O", 0.5184, 0.2165, 0.4479], ["O", 0.3992, 0.4066, 0.4758], ["O", 0.6353, 0.8807, 0.8956], ["P", 0.6279, 0.2013, 0.8658], ["O", 0.8951, 0.8381, 0.7029], ["O", 0.6133, 0.8414, 0.6088], ["Hf", 0.3109, 0.17, 0.8414], ["Hf", 0.7135, 0.5874, 0.7603], ["O", 0.3801, 0.5351, 0.622], ["O", 0.0277, 0.0692, 0.812], ["O", 0.9114, 0.3427, 0.4672], ["O", 0.9846, 0.0457, 0.9071], ["O", 0.1261, 0.1409, 0.9692], ["O", 0.3137, 0.8597, 0.8818], ["O", 0.3979, 0.446, 0.9123], ["P", 0.0923, 0.2284, 0.5886], ["O", 0.368, 0.8546, 0.5722], ["Hf", 0.9014, 0.6591, 0.6963], ["O", 0.6349, 0.1633, 0.9863], ["O", 0.1, 0.8883, 0.7937], ["O", 0.2618, 0.5489, 0.7744], ["O", 0.9036, 0.6152, 0.8492], ["O", 0.805, 0.4578, 0.9587], ["O", 0.1664, 0.6012, 0.9981], ["O", 0.0555, 0.6204, 0.7106], ["Hf", 0.7809, 0.8454, 0.7562], ["O", 0.0062, 0.0019, 0.5075], ["O", 0.7414, 0.0402, 0.9463], ["O", 0.0726, 0.8734, 0.8841], ["O", 0.0327, 0.6636, 0.6026], ["O", 0.9914, 0.2769, 0.69], ["P", 0.1091, 0.6173, 0.5143], ["Hf", 0.8504, 0.3548, 0.824], ["O", 0.0482, 0.6301, 0.7963], ["O", 0.3685, 0.3932, 0.549], ["P", 0.0185, 0.752, 0.5716], ["O", 0.9135, 0.8158, 0.5754], ["O", 0.2552, 0.3305, 0.9369], ["O", 0.518, 0.7488, 0.8625], ["O", 0.3021, 0.9782, 0.9565], ["O", 0.3099, 0.3307, 0.8549], ["O", 0.0747, 0.567, 0.4759], ["O", 0.8004, 0.9263, 0.6433], ["Hf", 0.7381, 0.9545, 0.8575], ["O", 0.7392, 0.4656, 0.4757], ["O", 0.5131, 0.7719, 0.9366], ["O", 0.519, 0.2568, 0.8588], ["O", 0.3446, 0.8678, 0.4818], ["P", 0.2303, 0.2766, 0.7493], ["O", 0.4264, 0.1071, 0.798], ["P", 0.6824, 0.5474, 0.5014], ["Hf", 0.4607, 0.8479, 0.6201], ["Hf", 0.6612, 0.4469, 0.6758], ["O", 0.3671, 0.4379, 0.9864], ["O", 0.5551, 0.5651, 0.6569], ["Hf", 0.9267, 0.4102, 0.9285], ["O", 0.3893, 0.3129, 0.6423], ["O", 0.0676, 0.1548, 0.5505], ["O", 0.6856, 0.4946, 0.5449], ["O", 0.2952, 0.252, 0.5019], ["O", 0.079, 0.3524, 0.897], ["O", 0.5613, 0.5582, 0.4912], ["Hf", 0.3026, 0.3972, 0.6038], ["P", 0.6363, 0.1089, 0.9451], ["O", 0.8961, 0.2194, 0.7909], ["O", 0.6394, 0.7472, 0.7517], ["O", 0.1201, 0.8238, 0.5685], ["O", 0.2478, 0.7168, 0.8194], ["P", 0.434, 0.5929, 0.6568], ["O", 0.7173, 0.4705, 0.6185], ["P", 0.388, 0.3305, 0.5108], ["O", 0.8703, 0.8898, 0.8831], ["O", 0.1306, 0.5375, 0.5475], ["Hf", 0.4339, 0.4652, 0.7436], ["O", 0.9592, 0.2177, 0.8585], ["O", 0.6992, 0.8724, 0.8101], ["O", 0.2812, 0.9829, 0.8149], ["P", 0.1233, 0.5982, 0.9558], ["O", 0.4953, 0.2616, 0.5195], ["O", 0.7193, 0.2621, 0.846], ["P", 0.0068, 0.5654, 0.8322], ["Hf", 0.0673, 0.1234, 0.6852], ["O", 0.751, 0.9627, 0.7147], ["P", 0.1011, 0.0781, 0.5151], ["Hf", 0.0834, 0.5199, 0.7529], ["Hf", 0.5519, 0.7644, 0.8026], ["O", 0.7635, 0.4718, 0.8014], ["O", 0.5096, 0.3671, 0.7004], ["O", 0.4263, 0.6544, 0.7908], ["O", 0.3878, 0.082, 0.8813], ["O", 0.462, 0.9014, 0.7948], ["O", 0.7365, 0.6595, 0.5004], ["O", 0.6072, 0.4742, 0.8706], ["O", 0.8431, 0.4272, 0.8769], ["P", 0.561, 0.1851, 0.4876], ["O", 0.627, 0.0802, 0.8561], ["O", 0.9443, 0.4438, 0.7299], ["P", 0.5879, 0.7647, 0.8996], ["O", 0.0796, 0.712, 0.9471], ["O", 0.2132, 0.2566, 0.5887], ["O", 0.6515, 0.2022, 0.9131], ["Hf", 0.0745, 0.1857, 0.9104], ["O", 0.8364, 0.0678, 0.8352], ["Hf", 0.3353, 0.0577, 0.6906], ["P", 0.3692, 0.3722, 0.948], ["Hf", 0.7328, 0.563, 0.861], ["O", 0.011, 0.6935, 0.5291], ["P", 0.3822, 0.9958, 0.7874], ["P", 0.9292, 0.142, 0.8242], ["P", 0.7538, 0.5337, 0.5826], ["Hf", 0.2138, 0.4382, 0.8872], ["O", 0.1791, 0.1381, 0.8724], ["O", 0.9576, 0.8845, 0.9494], ["O", 0.2026, 0.0135, 0.5286], ["O", 0.5968, 0.2935, 0.646], ["O", 0.4763, 0.4325, 0.7978], ["O", 0.532, 0.0651, 0.4973], ["Hf", 0.7711, 0.795, 0.6076], ["O", 0.1452, 0.3675, 0.7473], ["P", 0.0273, 0.976, 0.7776]]}, "definitions": "The barrier for holes is the channel's valence edge less the insulator's, and that for electrons is the insulator's conduction edge less the channel's. By our own rule, the glass's valence edge passes over one filled level for every 20 anions, which in oxides usually puts it 0.2 to 0.7 eV under the highest, and with nitrogen can put it further. Its conduction edge passes over up to as many empty levels that are spread over fewer than ten atoms.", "run_times": ["r²SCAN and HSE06 on the channel's crystal in our DFT code (8 atoms): 64 s on 16 vCPUs (AMD EPYC).", "melt, quench and vibrations of the glass with PET-MAD, 6 runs (104 atoms): 1,494 to 1,848 s each on 4 vCPUs (AMD EPYC).", "r²SCAN relaxation of the glass in our DFT code, 6 runs (104 atoms): 165 to 645 s each on 16 vCPUs (AMD EPYC, Intel Xeon).", "levels of the glass in our DFT code, once with HSE06 and twice with dielectric-dependent PBE0, 6 runs (104 atoms): 415 to 674 s each on 16 vCPUs (AMD EPYC, Intel Xeon).", "melt and quench of the insulator on the channel with PET-MAD, 10 runs (256 atoms): 584 to 1,584 s each on 16 vCPUs (AMD EPYC, Intel Xeon).", "r²SCAN relaxation of the stack in our DFT code, 10 runs (256 atoms): 396 to 1,062 s each on 16 vCPUs (AMD EPYC, Intel Xeon)."]}